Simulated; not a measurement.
{"series": "Core levels after adsorption of aromatic rings on hydroxylated monoclinic ZrO₂(-111), with 4.5 bridging OH per nm²", "what_changes": "the ring", "about": "These values are gathered from the members' own records, and the series may have further members that aren't given here. A pair of members is compared in the methods that have both. The methods disagree on it if two put it in opposite orders, each by more than any stated margin, and it's otherwise too close to tell if one is within that margin. Signs are counted likewise. A percentage is null where the mean size is within the margin. Agreement between methods doesn't show that they're right.", "quantities": [{"quantity": "N 1s binding energy from the clean face's vacuum level, in eV", "methods_and_checks": ["Plane-wave PAW DFT in VASP 6.6.1, as the difference of total energies with and without a core hole, corrected on a surface for the hole's periodic images. Each functional takes the same structure, which r²SCAN+rVV10 in our DFT code relaxed, mostly from a learned potential's proposal. Each element's binding energies are tied to one measured line, so the functionals' agreement on their size shows little, and it's their changes between members that test them. The runs have a frozen core, and on our test molecules r²SCAN's 2p shifts of Al, Si, P and S were on average 6 to 7% larger than all-electron PySCF's, by up to 0.6 eV, and some metals' were off by as large a share or more. A small shift whose initial- and final-state parts nearly cancel can be off by a larger one. A member with unlike atoms of an element gives the sort that its note names. Unless the quantity names an element, that atom can be of another element from one member to the next, as the one that binds comes first. Outside metals each face has its own zero, its vacuum level, so a change of binding energy between faces includes that of their potentials, and spectra wouldn't show it as it stands. Members can differ in their site and coverage, and their own records have the known errors."], "members": [{"member": "pyridine", "note": "1s of N in pyridine, bonded to 2 C, and to Zr of the surface; its sort is unchecked against measurements", "r²SCAN": 404.51, "HSE06": 404.58, "PBEsol": 404.57}, {"member": "pyrrole", "note": "1s of N in pyrrole, bonded to H and 2 C; its sort is unchecked against measurements", "r²SCAN": 404.79, "HSE06": 404.83, "PBEsol": 404.8}, {"member": "imidazole", "note": "1s of N in imidazole, bonded to 2 C, and to Zr of the surface; its sort is unchecked against measurements", "r²SCAN": 404.35, "HSE06": 404.43, "PBEsol": 404.42}, {"member": "triazole", "note": "1s of N in triazole, bonded to C and N, and to Zr of the surface; its sort is unchecked against measurements", "r²SCAN": 405.09, "HSE06": 405.19, "PBEsol": 405.16}, {"member": "benzotriazole", "note": "1s of N in benzotriazole, bonded to 2 N, and to Zr of the surface; its sort is unchecked against measurements", "r²SCAN": 405.59, "HSE06": 405.75, "PBEsol": 405.66}], "agreement": {"margin": 0.1, "all methods": {"on_each_member's_sign": {"agree": 5, "disagree": 0}, "on_each_pair's_order": {"agree": 10, "disagree": 0}}, "HSE06 against r²SCAN": {"on_each_member's_sign": {"agree": 5, "disagree": 0}, "on_each_pair's_order": {"agree": 10, "disagree": 0}, "mean_difference": 0.09, "mean_absolute_difference_as_percent_of_the_mean_size": 0.0, "mean_absolute_difference_in_changes_between_members_as_percent_of_their_mean_size": 8.8}, "PBEsol against r²SCAN": {"on_each_member's_sign": {"agree": 5, "disagree": 0}, "on_each_pair's_order": {"agree": 10, "disagree": 0}, "mean_difference": 0.056, "mean_absolute_difference_as_percent_of_the_mean_size": 0.0, "mean_absolute_difference_in_changes_between_members_as_percent_of_their_mean_size": 4.2}}}, {"quantity": "shift of the named atom's line from the free molecule's, in eV", "methods_and_checks": ["Plane-wave PAW DFT in VASP 6.6.1, as the difference of total energies with and without a core hole, corrected on a surface for the hole's periodic images. Each functional takes the same structure, which r²SCAN+rVV10 in our DFT code relaxed, mostly from a learned potential's proposal. Each element's binding energies are tied to one measured line, so the functionals' agreement on their size shows little, and it's their changes between members that test them. The runs have a frozen core, and on our test molecules r²SCAN's 2p shifts of Al, Si, P and S were on average 6 to 7% larger than all-electron PySCF's, by up to 0.6 eV, and some metals' were off by as large a share or more. A small shift whose initial- and final-state parts nearly cancel can be off by a larger one. A member with unlike atoms of an element gives the sort that its note names. Unless the quantity names an element, that atom can be of another element from one member to the next, as the one that binds comes first. Outside metals each face has its own zero, its vacuum level, so a change of binding energy between faces includes that of their potentials, and spectra wouldn't show it as it stands. Members can differ in their site and coverage, and their own records have the known errors."], "members": [{"member": "pyridine", "note": "1s of N in pyridine, bonded to 2 C, and to Zr of the surface; counted from free pyridine's N bonded to 2 C; its sort is unchecked against measurements", "r²SCAN": -0.08, "HSE06": -0.04, "PBEsol": -0.12}, {"member": "pyrrole", "note": "1s of C in pyrrole, bonded to H, N and C, and to Zr of the surface; counted from free pyrrole's C bonded to H, N and C; its sort is unchecked against measurements", "r²SCAN": -1.0, "HSE06": -0.99, "PBEsol": -1.04}, {"member": "imidazole", "note": "1s of N in imidazole, bonded to 2 C, and to Zr of the surface; counted from free imidazole's N bonded to 2 C; its sort is unchecked against measurements", "r²SCAN": 0.02, "HSE06": 0.05, "PBEsol": -0.02}, {"member": "triazole", "note": "1s of N in triazole, bonded to C and N, and to Zr of the surface; counted from free triazole's N bonded to C and N; its sort is unchecked against measurements", "r²SCAN": -0.7, "HSE06": -0.69, "PBEsol": -0.75}, {"member": "benzotriazole", "note": "1s of N in benzotriazole, bonded to 2 N, and to Zr of the surface; counted from free benzotriazole's N bonded to 2 N; its sort is unchecked against measurements", "r²SCAN": -0.56, "HSE06": -0.55, "PBEsol": -0.56}], "agreement": {"margin": 0.1, "all methods": {"on_each_member's_sign": {"agree": 3, "disagree": 0, "too_close_to_tell": 2}, "on_each_pair's_order": {"agree": 9, "disagree": 0, "too_close_to_tell": 1}}, "HSE06 against r²SCAN": {"on_each_member's_sign": {"agree": 3, "disagree": 0, "too_close_to_tell": 2}, "on_each_pair's_order": {"agree": 9, "disagree": 0, "too_close_to_tell": 1}, "mean_difference": 0.02, "mean_absolute_difference_as_percent_of_the_mean_size": 4.2, "mean_absolute_difference_in_changes_between_members_as_percent_of_their_mean_size": 3.0}, "PBEsol against r²SCAN": {"on_each_member's_sign": {"agree": 3, "disagree": 0, "too_close_to_tell": 2}, "on_each_pair's_order": {"agree": 9, "disagree": 0, "too_close_to_tell": 1}, "mean_difference": -0.034, "mean_absolute_difference_as_percent_of_the_mean_size": 7.2, "mean_absolute_difference_in_changes_between_members_as_percent_of_their_mean_size": 3.8}}}, {"quantity": "C 1s binding energy from the clean face's vacuum level, in eV", "methods_and_checks": ["Plane-wave PAW DFT in VASP 6.6.1, as the difference of total energies with and without a core hole, corrected on a surface for the hole's periodic images. Each functional takes the same structure, which r²SCAN+rVV10 in our DFT code relaxed, mostly from a learned potential's proposal. Each element's binding energies are tied to one measured line, so the functionals' agreement on their size shows little, and it's their changes between members that test them. The runs have a frozen core, and on our test molecules r²SCAN's 2p shifts of Al, Si, P and S were on average 6 to 7% larger than all-electron PySCF's, by up to 0.6 eV, and some metals' were off by as large a share or more. A small shift whose initial- and final-state parts nearly cancel can be off by a larger one. A member with unlike atoms of an element gives the sort that its note names. Unless the quantity names an element, that atom can be of another element from one member to the next, as the one that binds comes first. Outside metals each face has its own zero, its vacuum level, so a change of binding energy between faces includes that of their potentials, and spectra wouldn't show it as it stands. Members can differ in their site and coverage, and their own records have the known errors."], "members": [{"member": "pyridine", "note": "1s of C in pyridine, bonded to H, N and C; its sort is unchecked against measurements", "r²SCAN": 290.72, "HSE06": 290.82, "PBEsol": 290.71}, {"member": "pyrrole", "note": "1s of C in pyrrole, bonded to H, N and C, and to Zr of the surface; its sort is unchecked against measurements", "r²SCAN": 289.76, "HSE06": 289.82, "PBEsol": 289.8}, {"member": "imidazole", "note": "1s of C in imidazole, bonded to H and 2 N; its sort is unchecked against measurements", "r²SCAN": 291.54, "HSE06": 291.67, "PBEsol": 291.5}, {"member": "triazole", "note": "1s of C in triazole, bonded to H and 2 N; the mean of 1 at 291.32 and 1 at 291.78 in r²SCAN; its sort is unchecked against measurements", "r²SCAN": 291.55, "HSE06": 291.69, "PBEsol": 291.49}, {"member": "benzotriazole", "note": "1s of C in benzotriazole, bonded to N and 2 C; the mean of 1 at 290.55 and 1 at 290.93 in r²SCAN; its sort is unchecked against measurements", "r²SCAN": 290.74, "HSE06": 290.84, "PBEsol": 290.8}], "agreement": {"margin": 0.1, "all methods": {"on_each_member's_sign": {"agree": 5, "disagree": 0}, "on_each_pair's_order": {"agree": 8, "disagree": 0, "too_close_to_tell": 2}}, "HSE06 against r²SCAN": {"on_each_member's_sign": {"agree": 5, "disagree": 0}, "on_each_pair's_order": {"agree": 8, "disagree": 0, "too_close_to_tell": 2}, "mean_difference": 0.106, "mean_absolute_difference_as_percent_of_the_mean_size": 0.0, "mean_absolute_difference_in_changes_between_members_as_percent_of_their_mean_size": 4.3}, "PBEsol against r²SCAN": {"on_each_member's_sign": {"agree": 5, "disagree": 0}, "on_each_pair's_order": {"agree": 8, "disagree": 0, "too_close_to_tell": 2}, "mean_difference": -0.002, "mean_absolute_difference_as_percent_of_the_mean_size": 0.0, "mean_absolute_difference_in_changes_between_members_as_percent_of_their_mean_size": 7.3}}}, {"quantity": "shift from the substrate's own line, of a surface atom that the species has changed, in eV", "methods_and_checks": ["Plane-wave PAW DFT in VASP 6.6.1, as the difference of total energies with and without a core hole, corrected on a surface for the hole's periodic images. Each functional takes the same structure, which r²SCAN+rVV10 in our DFT code relaxed, mostly from a learned potential's proposal. Each element's binding energies are tied to one measured line, so the functionals' agreement on their size shows little, and it's their changes between members that test them. The runs have a frozen core, and on our test molecules r²SCAN's 2p shifts of Al, Si, P and S were on average 6 to 7% larger than all-electron PySCF's, by up to 0.6 eV, and some metals' were off by as large a share or more. A small shift whose initial- and final-state parts nearly cancel can be off by a larger one. A member with unlike atoms of an element gives the sort that its note names. Unless the quantity names an element, that atom can be of another element from one member to the next, as the one that binds comes first. Outside metals each face has its own zero, its vacuum level, so a change of binding energy between faces includes that of their potentials, and spectra wouldn't show it as it stands. Members can differ in their site and coverage, and their own records have the known errors."], "members": [{"member": "pyridine", "note": "3d5/2 of surface Zr bonded to 6 O, and to N of the species; its sort is unchecked against measurements", "r²SCAN": -0.21, "HSE06": -0.22, "PBEsol": -0.2}, {"member": "pyrrole", "note": "3d5/2 of surface Zr bonded to 6 O, and to C of the species; its sort is unchecked against measurements", "r²SCAN": -0.23, "HSE06": -0.24, "PBEsol": -0.21}, {"member": "imidazole", "note": "3d5/2 of surface Zr bonded to 6 O, and to N of the species; its sort is unchecked against measurements", "r²SCAN": -0.27, "HSE06": -0.29, "PBEsol": -0.25}, {"member": "triazole", "note": "3d5/2 of surface Zr bonded to 6 O, and to N of the species; its sort is unchecked against measurements", "r²SCAN": -0.22, "HSE06": -0.23, "PBEsol": -0.21}, {"member": "benzotriazole", "note": "3d5/2 of surface Zr bonded to 6 O, and to N of the species; its sort is unchecked against measurements", "r²SCAN": 0.23, "HSE06": 0.26, "PBEsol": 0.21}], "agreement": {"margin": 0.1, "all methods": {"on_each_member's_sign": {"agree": 5, "disagree": 0}, "on_each_pair's_order": {"agree": 4, "disagree": 0, "too_close_to_tell": 6}}, "HSE06 against r²SCAN": {"on_each_member's_sign": {"agree": 5, "disagree": 0}, "on_each_pair's_order": {"agree": 4, "disagree": 0, "too_close_to_tell": 6}, "mean_difference": -0.004, "mean_absolute_difference_as_percent_of_the_mean_size": 6.9, "mean_absolute_difference_in_changes_between_members_as_percent_of_their_mean_size": 9.8}, "PBEsol against r²SCAN": {"on_each_member's_sign": {"agree": 5, "disagree": 0}, "on_each_pair's_order": {"agree": 4, "disagree": 0, "too_close_to_tell": 6}, "mean_difference": 0.008, "mean_absolute_difference_as_percent_of_the_mean_size": 6.9, "mean_absolute_difference_in_changes_between_members_as_percent_of_their_mean_size": 8.8}}}]}